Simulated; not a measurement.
{"formula": "Ti6Fe5Rh", "space_group": "Cmmm", "property": "plasma frequency and Fermi velocity", "method": {"name": "r²SCAN", "program": "The DFT code and BoltzTraP2 26.3.1", "known_error": "In our tests on 28 metals, its plasma frequencies missed the measured ones by 13% in the median and were mostly too high, most of all in the magnets Fe and FeSn, at 1.7 and 2.6 times the measured."}, "notes": ["BoltzTraP2 interpolated the bands from 4048 irreducible k-points. The sums over the Fermi surface are at 300 K, without spin–orbit coupling. The plasma frequency is Drude's, unscreened. All electrons are taken to have one mean free path λ, which isn't calculated. Correlations that make electrons heavier are left out.", "These are the figures of the magnetic order that is given, and can change much with that order.", "The remaining notes are on the crystal's structure and ground state.", "r²SCAN puts the magnetic metals Cr, Fe and Co too low in energy beside many of their compounds, so one that has been made can seem unstable, most of all where that element is among its competing phases.", "r²SCAN can give a metal moments that are too large, or that the real one lacks, and can choose the wrong order."], "values": {"plasma_frequency_eV": 3.77, "rms_fermi_velocity_1e5_m_per_s": 4.1, "resistivity_times_mean_free_path_1e-16_ohm_m2": 15.5, "lowest_plasma_frequency_eV": 3.68, "highest_plasma_frequency_eV": 3.89, "resistivity_times_mean_free_path_along_best_axis_1e-16_ohm_m2": 14.5, "resistivity_times_mean_free_path_along_worst_axis_1e-16_ohm_m2": 16.2, "spin_polarisation_of_current_percent": 52}, "structure": {"cell": {"a": 4.232, "b": 12.685, "c": 5.982}, "sites": [["Ti", "4k", 0, 0, 0.2417], ["Ti", "8n", 0, 0.3298, 0.2471], ["Fe", "2b", 0.5, 0, 0], ["Fe", "4i", 0, 0.1662, 0], ["Fe", "4j", 0, 0.1665, 0.5], ["Rh", "2c", 0.5, 0, 0.5]], "relaxed_in": "r²SCAN", "starting_structure": "a calculated one from the Alexandria database"}, "ground_state": {"method": "r²SCAN", "program": "dft", "energy_above_hull_meV_per_atom": 10, "magnetic_order": "ferrimagnetic"}, "notes_on_the_results": {"notes": ["The plasma frequency is 3.89 eV along a, 3.72 along b and 3.68 along c, with a root mean square of 3.77.", "The resistivity times λ is 14.5 × 10⁻¹⁶ Ω m² along a, 15.8 along c and 16.2 along b, with a harmonic mean of 15.5.", "The mean plasma frequency is 3.29 eV for the majority spin and 1.84 eV for the minority spin, which add in squares. In these sums the two spins have 0.32 and 0.11 states per eV and atom, with root-mean-square velocities of 4.13 and 4.00 × 10⁵ m/s. With one relaxation time, the current's spin polarisation is 52%, in favour of the majority spin."]}, "run_times": {"this_property": ["r²SCAN single point with band energies, 21 runs (12 atoms, 540 k-points, spin-polarised): from 29 s (bands at 450 k-points) to 49 s (bands at 449 k-points) on 16 vCPUs (AMD EPYC), summing to 14 min.", "BoltzTraP2, band interpolation and Boltzmann transport, 4 runs (12 atoms, 18 bands): from 4 s (99 irreducible k-points) to 16 s (1,530 irreducible k-points) on 4 vCPUs (AMD EPYC), summing to 34 s.", "BoltzTraP2, band interpolation and Boltzmann transport (12 atoms, 18 bands, 4,048 irreducible k-points): 63 s on 32 vCPUs (AMD EPYC).", "Together these used 4.3 vCPU-hours."]}}